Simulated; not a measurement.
{"material": "amorphous Ge₃₇Ti₃₆Si₂₇ oxide", "family": "optical oxide films and glasses", "design": {"base": "Ge", "second": "Si", "second_percent": 27, "third": "Ti", "third_percent": 36, "fourth": null, "fourth_percent": 0}, "nominal_atomic_percent": {"Ge": 12.33, "O": 66.67, "Si": 9.0, "Ti": 12.0}, "method": "One cell of this glass, which learned potentials quenched from the melt and DFT then relaxed. One cell's values scatter about the glass's. Springs kept the hot anions from pairing. So fast a quench leaves more disorder than a real glass has, and the composition may really crystallise or unmix. VASP then calculated the cells in r²SCAN+rVV10 at one k-point, without spin. A cell counts as relaxed if no force is over 0.15 eV/Å. A learned potential proposes how the ions follow a strain or a field, and directions in which it slides are pinned. That can leave one cell's modulus a fifth too high. The moduli are Voigt's averages, an upper bound. Neighbours are counted within 1.32 times the cation's usual distance to its three nearest anions, and their means are over the cations. The mean bond length averages each kind of bond's median. The formation energy is from the elements' crystals and molecules, whose runs had their own cutoff and k-meshes, with no correction. The electrons' responses are plain r²SCAN's. The spectrum is of independent electrons on a finer mesh, with the empty bands raised by HSE06's shift. Tauc's line is fitted where α is 30,000 to 200,000 per cm, and no gap is given where it ends well below the cells' lowest transitions. The index is at 633 nm, from ε∞ in a finite field, with that spectrum's dispersion.", "check_against_measurements": {"summary": "Against measurements on dense films and bulk glasses of oxides and oxynitrides, this method's mean error, and its root-mean-square error in a change, were: density 1% low and 5% (45 cases); Young's modulus 18% low and 21% (29 cases); index 1% high and 3% (34 cases); dielectric constant κ 3% low and 37% (76 cases); Tauc gap 13% low and 23% (31 cases, and 1 with no value). Over amorphous materials of all sorts, they were 1% high and 2% for 50 bond lengths, and 1% high and 13% for 53 coordination numbers. No formation energy or thermal conductivity was compared.", "properties": {"density": {"bar": "met", "least_change_taken_as_resolved": "12%"}, "Young's modulus": {"bar": "missed, with an error in a change of 21% (23% among films), against a bar of 11% and 64% for predicting no change", "least_change_taken_as_resolved": "26%"}, "refractive index": {"bar": "missed, with an error in a change of 4.1% among films, against a bar of 3.5% and 19% for predicting no change", "least_change_taken_as_resolved": "7%"}, "dielectric constant κ": {"bar": "missed, with an error in a change of 37% (45% among films), against a bar of 15% and 90% for predicting no change", "least_change_taken_as_resolved": "57%"}, "Tauc gap": {"bar": "missed, with an error in a change of 23%, against a bar of 9% and 39% for predicting no change", "least_change_taken_as_resolved": "26%"}, "mean bond length": {"bar": "missed, with an error in a change of 2.7% among films, against a bar of 2% and 22% for predicting no change", "least_change_taken_as_resolved": "4%"}, "mean coordination number": {"bar": "missed, with an error in a change of 13% (15% among films), against a bar of 10% and 69% for predicting no change", "least_change_taken_as_resolved": "17%"}}}, "atoms_in_the_cell": {"Ge": 12, "O": 66, "Si": 9, "Ti": 12}, "density_g_per_cm3": 3.508, "youngs_modulus_gpa": 81.982, "mean_coordination": 4.364, "mean_bond_length_angstrom": 1.759, "formation_energy_ev_per_atom": -2.621, "static_dielectric_constant": 9.732, "refractive_index": 1.854, "tauc_gap_ev": 4.658, "bulk_modulus_gpa": 62.392, "shear_modulus_gpa": 31.999, "electronic_dielectric_constant": 3.323, "hse06_gap_between_levels_at_gamma_ev": 4.589, "failures": [], "structure_from_the_learned_potential": {"cubic_cell_side_angstrom": 10.936, "positions_angstrom": {"Ge": [[10.63, 0.979, 6.418], [3.321, 0.261, 0.214], [0.195, 7.217, 6.251], [6.174, 6.102, 0.019], [10.076, 4.779, 8.255], [2.57, 7.167, 9.772], [10.915, 0.484, 1.441], [10.381, 2.478, 10.07], [5.736, 0.56, 8.993], [7.598, 2.804, 9.067], [8.145, 10.209, 2.175], [1.928, 2.93, 5.524]], "O": [[7.924, 8.877, 5.362], [0.836, 3.778, 4.467], [3.806, 6.325, 4.276], [10.423, 8.512, 7.254], [10.072, 5.924, 9.599], [10.359, 9.734, 9.898], [10.757, 5.593, 6.85], [5.746, 8.547, 3.528], [3.866, 8.112, 9.078], [8.575, 10.125, 7.341], [6.486, 1.87, 8.086], [9.625, 2.415, 6.346], [3.388, 2.395, 4.764], [7.063, 10.584, 9.619], [2.583, 5.697, 8.81], [5.538, 1.726, 3.421], [8.411, 4.197, 8.416], [8.203, 6.674, 6.936], [4.704, 1.158, 10.372], [3.002, 3.175, 10.793], [9.236, 0.059, 1.076], [10.134, 10.586, 5.399], [6.608, 3.189, 10.421], [2.639, 1.258, 1.48], [4.574, 10.767, 7.963], [4.374, 3.749, 8.527], [10.06, 5.291, 2.295], [4.336, 5.521, 6.693], [7.836, 0.325, 3.507], [0.64, 7.426, 2.806], [4.817, 5.045, 0.124], [5.847, 10.698, 5.19], [3.825, 3.416, 2.354], [3.765, 9.748, 1.074], [10.226, 8.03, 4.95], [7.263, 1.961, 5.373], [0.427, 1.332, 10.872], [1.83, 7.205, 5.696], [9.94, 7.337, 0.693], [0.904, 9.946, 1.539], [2.258, 3.944, 6.895], [10.913, 1.58, 2.77], [2.183, 9.533, 7.39], [5.615, 7.514, 0.831], [5.976, 8.543, 7.297], [1.23, 3.632, 1.729], [6.602, 10.055, 1.383], [6.394, 6.379, 9.238], [9.644, 3.6, 0.235], [1.317, 1.392, 6.011], [2.416, 7.211, 0.56], [2.276, 10.668, 9.853], [8.919, 1.615, 9.428], [7.68, 5.637, 0.745], [2.883, 8.571, 3.398], [1.054, 7.992, 9.31], [10.805, 0.379, 8.076], [4.084, 8.516, 5.726], [8.414, 8.351, 9.334], [9.108, 3.2, 3.819], [8.663, 6.243, 4.214], [5.259, 4.165, 4.462], [6.27, 6.434, 5.263], [8.813, 8.677, 2.674], [0.139, 3.404, 8.748], [7.896, 4.365, 5.846]], "Si": [[2.602, 2.916, 1.391], [3.367, 4.746, 7.74], [4.898, 5.558, 5.175], [6.604, 0.923, 4.355], [3.064, 7.696, 4.741], [8.501, 2.98, 5.274], [4.5, 2.926, 3.731], [9.383, 9.271, 6.035], [7.818, 5.931, 5.523]], "Ti": [[8.818, 10.465, 9.038], [4.718, 3.43, 10.245], [9.445, 5.397, 0.608], [10.775, 3.444, 2.996], [10.133, 7.848, 9.965], [5.289, 8.932, 1.83], [3.974, 9.123, 7.569], [7.202, 7.555, 8.182], [6.117, 8.919, 5.277], [1.064, 9.96, 8.735], [9.769, 7.226, 3.118], [1.803, 8.4, 1.908]]}}, "structure_relaxed_by_dft": {"cubic_cell_side_angstrom": 10.925, "positions_angstrom": {"Ge": [[10.621, 0.97, 6.411], [3.318, 0.246, 0.235], [0.188, 7.201, 6.255], [6.177, 6.102, 10.902], [10.059, 4.766, 8.249], [2.587, 7.138, 9.794], [0.027, 0.508, 1.45], [10.376, 2.44, 10.032], [5.723, 0.547, 9.008], [7.578, 2.803, 9.07], [8.162, 10.265, 2.191], [1.906, 2.946, 5.507]], "O": [[7.903, 8.859, 5.352], [0.796, 3.825, 4.489], [3.788, 6.332, 4.248], [10.422, 8.507, 7.256], [10.048, 5.909, 9.607], [10.338, 9.712, 9.9], [10.735, 5.57, 6.837], [5.706, 8.537, 3.494], [3.89, 8.078, 9.095], [8.564, 10.11, 7.323], [6.475, 1.849, 8.087], [9.611, 2.411, 6.353], [3.346, 2.448, 4.686], [7.042, 10.523, 9.612], [2.578, 5.688, 8.797], [5.532, 1.714, 3.434], [8.391, 4.183, 8.384], [8.225, 6.683, 6.895], [4.703, 1.146, 10.395], [2.967, 3.172, 10.75], [9.254, 0.12, 1.088], [10.125, 10.571, 5.384], [6.582, 3.194, 10.425], [2.606, 1.257, 1.479], [4.551, 10.748, 7.976], [4.386, 3.743, 8.521], [10.052, 5.26, 2.287], [4.318, 5.503, 6.662], [7.844, 0.346, 3.555], [0.626, 7.398, 2.797], [4.766, 5.106, 0.079], [5.833, 10.671, 5.203], [3.882, 3.394, 2.27], [3.763, 9.732, 1.128], [10.205, 8.01, 4.953], [7.232, 1.972, 5.408], [0.461, 1.324, 10.845], [1.828, 7.16, 5.719], [9.882, 7.307, 0.732], [0.911, 9.925, 1.53], [2.255, 3.91, 6.906], [0.016, 1.591, 2.793], [2.18, 9.479, 7.399], [5.716, 7.586, 0.726], [5.97, 8.541, 7.29], [1.247, 3.652, 1.757], [6.617, 10.132, 1.39], [6.434, 6.331, 9.178], [9.635, 3.565, 0.218], [1.315, 1.391, 5.976], [2.453, 7.216, 0.601], [2.285, 10.608, 9.868], [8.895, 1.592, 9.408], [7.645, 5.584, 0.755], [2.805, 8.609, 3.464], [1.059, 7.97, 9.357], [10.812, 0.373, 8.073], [4.087, 8.481, 5.74], [8.417, 8.326, 9.323], [9.089, 3.172, 3.815], [8.613, 6.261, 4.151], [5.262, 4.182, 4.411], [6.252, 6.45, 5.258], [8.816, 8.723, 2.68], [0.148, 3.393, 8.728], [7.896, 4.381, 5.817]], "Si": [[2.598, 2.919, 1.371], [3.366, 4.731, 7.73], [4.884, 5.561, 5.145], [6.589, 0.925, 4.387], [3.041, 7.687, 4.762], [8.485, 2.975, 5.279], [4.506, 2.937, 3.687], [9.371, 9.251, 6.016], [7.809, 5.944, 5.487]], "Ti": [[8.802, 10.435, 9.024], [4.698, 3.449, 10.248], [9.414, 5.349, 0.609], [10.752, 3.459, 3.002], [10.117, 7.832, 9.994], [5.342, 8.953, 1.787], [3.98, 9.092, 7.585], [7.217, 7.554, 8.149], [6.098, 8.891, 5.255], [1.068, 9.929, 8.737], [9.746, 7.234, 3.067], [1.812, 8.397, 1.935]]}}, "run_times": ["melt and quench on the learned potential PET-MAD-S 1.6 (with VASP's single points, to correct its pressure), 6 runs (99 to 102 atoms): 8,886 to 21,614 s each on 4 vCPUs (AMD EPYC).", "r²SCAN+rVV10 relaxation in VASP, 6 runs (99 to 102 atoms): 989 to 3,171 s each on 16 vCPUs (AMD EPYC, Intel Xeon).", "r²SCAN response to a field in VASP, 4 runs (99 to 102 atoms): 1,219 to 4,459 s each on 16 vCPUs (AMD EPYC, Intel Xeon).", "r²SCAN+rVV10 force constants in VASP, 4 runs (99 to 102 atoms): 1,386 to 1,780 s each on 16 vCPUs (AMD EPYC, Intel Xeon).", "r²SCAN+rVV10 elastic constants in VASP, 6 runs (99 to 102 atoms): 1,674 to 2,663 s each on 16 vCPUs (AMD EPYC, Intel Xeon).", "HSE06 levels in VASP, 4 runs (99 to 102 atoms): 219 to 382 s each on 16 vCPUs (AMD EPYC, Intel Xeon).", "r²SCAN optical spectrum in VASP, 4 runs (99 to 102 atoms): 882 to 1,231 s each on 16 vCPUs (AMD EPYC).", "r²SCAN response to a field in VASP (again, by damped steps, as the Born charges had missed their sum rule) (99 atoms): 1,988 s on 16 vCPUs (Intel Xeon)."]}